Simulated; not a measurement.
{"formula": "Mn2FeCr3O8", "space_group": "R-3m", "property": "relaxed structure and formation energy", "method": {"name": "r²SCAN+U (U = 1.7 eV on Mn, 2.5 eV on Fe and 1 eV on Cr)", "program": "dft", "known_error": "On oxides and halides with a U in our tests, it missed measured formation enthalpies by 0.03 eV per atom and volumes by 1% on average. Its competing phases and elements may have used one too. Put on one zero, their energies agreed within 0.13 meV per atom in nine of ten, but about one magnetic run in fifty ended in another state."}, "notes": ["A learned potential took the relaxation's first steps, and DFT finished it. No distortion of lower symmetry was looked for, except any that an order of spins or orbitals brings, so the crystal may be unstable against one.", "The hull is built from a list of measured and predicted phases of these elements, in the same method. Most of those were relaxed by a learned potential and then loosely by DFT, which in a few left the potential's cell as it was.", "The energies of the metals with a U, and of O₂, F₂ and Cl₂, each have a shift that is fitted to measured formation enthalpies.", "A label such as O1 counts that element's sites, in the structure's order.", "The formation energy is relative to Mn's fitted energy, Fe's fitted energy, Cr's fitted energy and O₂'s fitted energy.", "Our list of phases has no other structure of this formula, so none was compared.", "The relaxed crystal is itself among the listed phases, one from the Materials Project.", "Its gap is called direct or indirect in the zone of the magnetic cell, which is twice as large as the crystal's primitive cell and folds its bands.", "In our tests on oxides, the gap in r²SCAN with a U missed measured ones by 0.5 eV on average, and was about as often too wide as too narrow.", "r²SCAN+U can choose the wrong magnetic order, or give one to a crystal that really has none."], "caution": "Some of these results are doubtful; see the notes after them.", "values": {"formation_energy_eV_per_atom": -2.207, "energy_above_hull_meV_per_atom": 3, "band_gap_eV": 2.14, "gap_is_direct": true, "least_direct_gap_eV": 2.14, "density_g_per_cm3": 4.91, "volume_Å3_per_atom": 10.85, "magnetic_order": "antiferromagnetic", "kind_of_order_is_decided_in_this_method": true, "net_moment_μB_per_formula_unit": 0.0, "dimensions_of_bonding": 3, "is_polar": false, "nearest_neighbours_Å": {"Cr–O": 2.0, "Mn–O": 2.02, "Fe–O": 2.03}, "neighbours": {"Mn": "4 O (3 at 2.02 and 1 at 2.05 Å) [MnO₄ tetrahedron]", "Fe": "6 O at 2.03 Å [FeO₆ octahedron, angles 83 to 97°]", "Cr": "6 O (4 at 2.00 and 2 at 2.01 Å) [CrO₆ octahedron, angles 83 to 97°]", "O1": "3 Cr at 2.01 Å and 1 Mn at 2.05 Å", "O2": "2 Cr at 2.00 Å, 1 Mn at 2.02 Å and 1 Fe at 2.03 Å"}, "shortest_distances_of_other_pairs_Å": {"Cr–Cr": 2.99, "Fe–Cr": 3.0, "Mn–Cr": 3.5, "Mn–Fe": 3.51, "Mn–Mn": 3.65}, "lowest_mixture_of_other_formulas": [{"formula": "MnCr2O4", "space_group": "Fd-3m", "share_of_atoms": 0.75, "formation_energy_eV_per_atom": -2.337, "structure_is_from": "the Materials Project"}, {"formula": "MnFe2O4", "space_group": "Fd-3m", "share_of_atoms": 0.25, "formation_energy_eV_per_atom": -1.826}], "energy_above_that_mixture_meV_per_atom": 3}, "measured": ["Measured on MnFe0.5Cr1.5O4 (alloy, spinel, Fd-3m): saturation moment per atom 0.111 μB."], "structure": {"cell": {"a": 5.985, "c": 14.698}, "sites": [["Mn", "6c", 0, 0, 0.376], ["Fe", "3a", 0, 0, 0], ["Cr", "9d", 0.5, 0, 0.5], ["O", "6c", 0, 0, 0.2364], ["O", "18h", 0.1497, 0.8503, 0.0891]], "relaxed_in": "r²SCAN+U (U = 1.7 eV on Mn, 2.5 eV on Fe and 1 eV on Cr)", "before_relaxation": {"source": "a calculated one from the Materials Project", "space_group": "R-3m", "cell": {"a": 6.1, "c": 14.897}, "sites": [["Mn", "6c", 0, 0, 0.3754], ["Fe", "3a", 0, 0, 0], ["Cr", "9d", 0.5, 0, 0.5], ["O", "6c", 0, 0, 0.2361], ["O", "18h", 0.1491, 0.8509, 0.0885]]}}, "notes_on_the_results": {"notes": ["Through its 4 O, Mn shares corners with 3 Fe and 9 Cr. Through its 6 O, Fe shares edges with 6 Cr, and corners with 6 Mn. Through its 6 O, Cr shares edges with 2 Fe and 4 Cr, and corners with 6 Mn.", "In rougher runs, whose k-points may differ, another magnetic order lies only 2.1 meV per Mn or Fe or Cr atom above the one that is given, and has a gap in r²SCAN+U that is about 0.3 eV narrower.", "In its magnetic order, a distortion strains the crystal by up to 0.4% and shifts atoms by up to 0.02 Å, which is averaged out in the structure that is given.", "Occupations of the d shells' natural orbitals, out of 1 for each spin, with U = 1 eV on Cr and 2.5 eV on Fe and 1.7 eV on Mn: Mn, majority 0.99 × 2, 0.98 × 3 and minority 0.08 × 2, 0.07, 0.04, 0.03; Fe, majority 1.00 × 3, 0.99 × 2 and minority 0.28 × 2, 0.09, 0.08 × 2; Cr, majority 0.98 × 3, 0.31, 0.30 and minority 0.24, 0.23, 0.09 × 2, 0.08."]}, "run_times": {"relaxation_and_ground_state": ["r²SCAN+U single point, 21 runs (spin-polarised): from 5 s (14 atoms, 50 k-points, light settings) to 84 s (28 atoms, 108 k-points) on 4 vCPUs, summing to 4.8 min.", "r²SCAN+U relaxation, 4 runs (spin-polarised): from 13 s (14 atoms, 4×4×4 k-mesh, 5 steps) to 80 s (28 atoms, 32 k-points, 6 steps) on 4 vCPUs, summing to 2.0 min.", "r²SCAN+U search for the lowest filling of the orbitals (14 atoms, 16 k-points, spin-polarised, light settings): 2.4 min on 4 vCPUs (AMD EPYC 9R45).", "r²SCAN+U single point with band energies (28 atoms, 108 k-points, bands at 87 k-points, spin-polarised): 5 s on one H100 GPU.", "r²SCAN+U single point with band energies (28 atoms, 108 k-points, bands at 11 k-points, spin-polarised): 35 s on 16 vCPUs (Intel Xeon).", "r²SCAN+U single point with band energies (28 atoms, 108 k-points, bands at 15 k-points, spin-polarised): 79 s on 4 vCPUs (AMD EPYC 9R45).", "Together these used 51 vCPU-minutes and 5 s of an H100."]}}